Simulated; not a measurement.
{"material": "amorphous Hf₀.₆La₀.₄O₁.₅₄N₀.₁₇ on GaAs", "family": "amorphous insulators on silicon, germanium and other cubic channels", "design": {"channel": "GaAs", "host": "Hf", "guest": "La", "share": 0.4, "nitrogen": 0.1}, "what": "one cell of amorphous Hf₀.₆La₀.₄O₁.₅₄N₀.₁₇", "formula": "Hf21La14N6O54", "method": "Quenched from the melt with the learned potential PET-MAD, which also gave the vibrations, and relaxed with its cell in r²SCAN (our DFT code). The gap with vibrations is from one snapshot, so its difference from the gap at rest is noisy. A gap is at Γ. It passes over one filled level for every 20 anions, and up to as many empty ones that are spread over fewer than ten atoms. The optical permittivity is from r²SCAN in VASP.", "check_against_measurements": {"summary": "This method failed its check, against internal photoemission from one group on 12 channels and photoemission from seven groups on silicon. Between channels, a change in the insulator's conduction edge over the channel's valence edge was 0.68 eV off (root mean square), where 0.5 was allowed and predicting no change gives 0.70. A change of insulator was 0.69 eV off for electrons, against 0.64, and 0.87 for holes, against 0.92. Without silica, both were about twice as far off as predicting no change. Against internal photoemission, the conduction edges of insulators other than silica lay 0.5 eV too low on silicon, on average, and 0.5 eV too high on germanium. Barriers for holes were 0.7 eV too high on average, and Al₂O₃'s and HfO₂'s on silicon 0.9 to 2.3 eV too high. Nine of the alloy channels weren't compared, SiGe among them. The channel's gap, which the barrier for electrons subtracts, is unchecked, as are the density, the permittivity and the bonds.", "properties": {}}, "caveats": ["By our own rule, a cell is partly crystallised if its cations' strongest Bragg peak is over half a perfect crystal's. Glassy ones have 0.15 to 0.4 of it, and some lie between.", "The hybrid's gaps of these glasses can miss those of real films by about 2 eV either way. Silica's is 9.9 eV against a measured 8.9 (Afanas'ev and Stesmans, 2000)."], "quench_ps": 13.8, "partly_crystallised": false, "density_g_cm3": 7.778, "optical_permittivity_zz": 4.364, "gap_ev": {"r2scan": 3.55, "hse06": 4.392, "dielectric_dependent_pbe0": 4.965, "dielectric_dependent_pbe0_with_vibrations": 4.776}, "cations": {"Hf": {"anions_around": 5.905, "median_bond_angstrom": 2.101}, "La": {"anions_around": 6.857, "median_bond_angstrom": 2.501}}, "largest_force_left_ev_angstrom": 0.055, "structure_from_learned_potential": {"lattice_angstrom": [[11.245, 0.0, 0.0], [0.0, 11.245, 0.0], [0.0, 0.0, 11.245]], "sites_fractional": [["Hf", 0.7015, 0.5097, 0.4274], ["O", 0.1086, 0.1233, 0.5554], ["Hf", 0.2025, 0.7819, 0.3298], ["Hf", 0.4597, 0.2663, 0.4374], ["O", 0.5432, 0.85, 0.6026], ["Hf", 0.1695, 0.2395, 0.4265], ["Hf", 0.1073, 0.1989, 0.9317], ["O", 0.5101, 0.2102, 0.27], ["O", 0.3955, 0.5106, 0.5869], ["O", 0.4136, 0.3134, 0.0883], ["O", 0.7581, 0.1978, 0.9478], ["O", 0.4172, 0.4351, 0.8307], ["O", 0.4825, 0.0072, 0.9044], ["Hf", 0.364, 0.584, 0.4289], ["O", 0.8196, 0.6308, 0.345], ["Hf", 0.3428, 0.1797, 0.1881], ["O", 0.5357, 0.6838, 0.8097], ["Hf", 0.294, 0.4558, 0.1821], ["O", 0.5852, 0.1829, 0.7686], ["N", 0.8847, 0.942, 0.9435], ["O", 0.4407, 0.5486, 0.1377], ["La", 0.0463, 0.5706, 0.9409], ["O", 0.0257, 0.1185, 0.0757], ["La", 0.7184, 0.7194, 0.945], ["Hf", 0.8522, 0.3409, 0.8893], ["La", 0.3675, 0.6189, 0.9312], ["O", 0.6892, 0.6762, 0.1609], ["La", 0.4325, 0.9501, 0.4574], ["N", 0.9145, 0.6797, 0.0834], ["N", 0.4751, 0.7851, 0.0558], ["O", 0.1936, 0.2946, 0.2205], ["La", 0.9965, 0.9716, 0.4247], ["O", 0.0964, 0.789, 0.9286], ["O", 0.1311, 0.3963, 0.4881], ["Hf", 0.5164, 0.6889, 0.2128], ["O", 0.7974, 0.8812, 0.4429], ["N", 0.8833, 0.9279, 0.2028], ["N", 0.7773, 0.4532, 0.0115], ["O", 0.3513, 0.984, 0.6611], ["La", 0.1542, 0.7631, 0.6748], ["O", 0.7029, 0.435, 0.2633], ["O", 0.0251, 0.1797, 0.3408], ["Hf", 0.8677, 0.5242, 0.6692], ["O", 0.6674, 0.0338, 0.0558], ["O", 0.0249, 0.776, 0.3619], ["Hf", 0.2345, 0.1132, 0.6743], ["O", 0.5501, 0.1273, 0.5061], ["O", 0.2268, 0.2526, 0.7971], ["La", 0.561, 0.5058, 0.7022], ["O", 0.3238, 0.804, 0.8248], ["O", 0.1382, 0.0339, 0.8193], ["O", 0.7114, 0.6066, 0.5869], ["Hf", 0.4809, 0.8628, 0.7686], ["O", 0.1575, 0.8438, 0.1577], ["O", 0.6585, 0.8807, 0.8207], ["O", 0.5476, 0.6054, 0.3836], ["O", 0.0008, 0.6218, 0.61], ["Hf", 0.668, 0.0577, 0.8655], ["O", 0.9752, 0.8981, 0.6494], ["La", 0.027, 0.5649, 0.4115], ["O", 0.8246, 0.6579, 0.7887], ["O", 0.3173, 0.1529, 0.3672], ["O", 0.3674, 0.4091, 0.3562], ["O", 0.3891, 0.7606, 0.3267], ["Hf", 0.8248, 0.5397, 0.1649], ["La", 0.4178, 0.2436, 0.8888], ["O", 0.2259, 0.5853, 0.2821], ["Hf", 0.9993, 0.2757, 0.1882], ["La", 0.2212, 0.4379, 0.673], ["O", 0.3791, 0.0069, 0.1687], ["Hf", 0.7817, 0.8039, 0.2856], ["O", 0.1972, 0.5949, 0.7947], ["Hf", 0.5297, 0.9398, 0.1152], ["Hf", 0.9951, 0.8336, 0.0718], ["O", 0.2178, 0.5046, 0.0329], ["O", 0.7512, 0.3822, 0.7408], ["Hf", 0.8489, 0.0588, 0.086], ["N", 0.2266, 0.6785, 0.4986], ["O", 0.851, 0.4366, 0.5074], ["O", 0.2134, 0.9308, 0.4202], ["O", 0.964, 0.1871, 0.8227], ["O", 0.6067, 0.8679, 0.2618], ["O", 0.264, 0.1438, 0.0144], ["La", 0.7568, 0.8124, 0.6316], ["O", 0.3179, 0.2449, 0.5725], ["O", 0.0178, 0.3376, 0.0037], ["O", 0.7864, 0.0507, 0.7195], ["La", 0.6442, 0.3023, 0.1293], ["La", 0.7105, 0.2143, 0.6044], ["Hf", 0.951, 0.0073, 0.7896], ["O", 0.8315, 0.2155, 0.1822], ["O", 0.9671, 0.4456, 0.2292], ["O", 0.5974, 0.3712, 0.5062], ["O", 0.9765, 0.4399, 0.7879], ["La", 0.261, 0.9215, 0.9863]]}, "structure_after_r2scan": {"lattice_angstrom": [[11.224, 0.198, -0.117], [0.198, 11.263, 0.031], [-0.117, 0.031, 11.221]], "sites_fractional": [["Hf", 0.7061, 0.506, 0.4268], ["O", 0.1118, 0.1246, 0.5548], ["Hf", 0.1997, 0.781, 0.3237], ["Hf", 0.4654, 0.2646, 0.4399], ["O", 0.5415, 0.8444, 0.6013], ["Hf", 0.1747, 0.237, 0.4263], ["Hf", 0.1059, 0.2017, 0.9265], ["O", 0.5132, 0.2126, 0.2723], ["O", 0.397, 0.5025, 0.5824], ["O", 0.4138, 0.3129, 0.0868], ["O", 0.7566, 0.2033, 0.9538], ["O", 0.4202, 0.4344, 0.8292], ["O", 0.4845, 0.0028, 0.9142], ["Hf", 0.3664, 0.582, 0.4249], ["O", 0.8205, 0.6309, 0.3464], ["Hf", 0.3464, 0.1803, 0.1889], ["O", 0.5315, 0.6801, 0.8064], ["Hf", 0.2947, 0.4561, 0.1806], ["O", 0.5886, 0.1767, 0.7764], ["N", 0.8524, 0.9517, 0.9513], ["O", 0.4399, 0.5496, 0.1416], ["La", 0.0394, 0.5637, 0.9353], ["O", 0.0223, 0.1178, 0.0714], ["La", 0.7141, 0.7098, 0.9438], ["Hf", 0.8478, 0.3391, 0.8908], ["La", 0.3688, 0.6177, 0.9316], ["O", 0.6913, 0.6787, 0.1606], ["La", 0.4345, 0.9479, 0.4508], ["N", 0.9156, 0.68, 0.0753], ["N", 0.4773, 0.7831, 0.0534], ["O", 0.1972, 0.2954, 0.221], ["La", 0.9966, 0.9745, 0.4278], ["O", 0.063, 0.8462, 0.9067], ["O", 0.1358, 0.3949, 0.4855], ["Hf", 0.518, 0.6907, 0.2123], ["O", 0.7967, 0.8845, 0.4461], ["N", 0.8796, 0.9284, 0.2068], ["N", 0.7755, 0.4607, 0.0075], ["O", 0.3532, 0.982, 0.6604], ["La", 0.1543, 0.7649, 0.6696], ["O", 0.7066, 0.4405, 0.2595], ["O", 0.034, 0.1747, 0.3361], ["Hf", 0.8723, 0.52, 0.6663], ["O", 0.6565, 0.0564, 0.0718], ["O", 0.0233, 0.7788, 0.3563], ["Hf", 0.2374, 0.1155, 0.675], ["O", 0.5551, 0.1219, 0.5081], ["O", 0.2246, 0.2585, 0.7961], ["La", 0.5638, 0.5037, 0.6991], ["O", 0.319, 0.8071, 0.8278], ["O", 0.1469, 0.0423, 0.8186], ["O", 0.7139, 0.6039, 0.5861], ["Hf", 0.4764, 0.8614, 0.7665], ["O", 0.1542, 0.8307, 0.1434], ["O", 0.6523, 0.8754, 0.8192], ["O", 0.5486, 0.6027, 0.3846], ["O", 0.0051, 0.6155, 0.611], ["Hf", 0.6768, 0.0475, 0.8752], ["O", 0.9784, 0.8997, 0.6517], ["La", 0.0296, 0.5657, 0.4096], ["O", 0.8316, 0.6547, 0.789], ["O", 0.3251, 0.1497, 0.3687], ["O", 0.3708, 0.4073, 0.3545], ["O", 0.3867, 0.7591, 0.3242], ["Hf", 0.8267, 0.5412, 0.1635], ["La", 0.419, 0.2418, 0.8887], ["O", 0.2245, 0.5854, 0.2808], ["Hf", 0.003, 0.2749, 0.1862], ["La", 0.2237, 0.4416, 0.6718], ["O", 0.3796, 0.0048, 0.1729], ["Hf", 0.7811, 0.8068, 0.2909], ["O", 0.1925, 0.601, 0.7992], ["Hf", 0.5274, 0.9421, 0.108], ["Hf", 0.9832, 0.8381, 0.0712], ["O", 0.2159, 0.5096, 0.0323], ["O", 0.7516, 0.3817, 0.7392], ["Hf", 0.8419, 0.0675, 0.0958], ["N", 0.228, 0.679, 0.4954], ["O", 0.8592, 0.4352, 0.5056], ["O", 0.2093, 0.9299, 0.4132], ["O", 0.958, 0.1766, 0.827], ["O", 0.6031, 0.8682, 0.2625], ["O", 0.2632, 0.1465, 0.0163], ["La", 0.7582, 0.8135, 0.6347], ["O", 0.3212, 0.243, 0.5739], ["O", 0.0176, 0.3401, 0.0038], ["O", 0.7894, 0.0359, 0.7261], ["La", 0.641, 0.3065, 0.1311], ["La", 0.7122, 0.2023, 0.6158], ["Hf", 0.9607, 0.9897, 0.8075], ["O", 0.8341, 0.2237, 0.1902], ["O", 0.9718, 0.4457, 0.2281], ["O", 0.6051, 0.3663, 0.5034], ["O", 0.9787, 0.4294, 0.7873], ["La", 0.2548, 0.9272, 0.9859]]}, "run_times": ["r²SCAN and HSE06 on the channel's crystal in our DFT code (8 atoms): 46 s on 16 vCPUs (Intel Xeon).", "melt, quench and vibrations of the glass with PET-MAD, 6 runs (95 atoms): 2,082 to 2,188 s each on 4 vCPUs (AMD EPYC).", "r²SCAN relaxation of the glass in our DFT code, 6 runs (95 atoms): 188 to 1,425 s each on 16 vCPUs (AMD EPYC, Intel Xeon).", "levels of the glass in our DFT code, once with HSE06 and twice with dielectric-dependent PBE0, 6 runs (95 atoms): 432 to 1,003 s each on 16 vCPUs (AMD EPYC, Intel Xeon).", "melt and quench of the insulator on the channel with PET-MAD, 10 runs (222 atoms): 527 to 1,521 s each on 16 vCPUs (AMD EPYC, Intel Xeon).", "r²SCAN relaxation of the stack in our DFT code, 10 runs (222 atoms): 292 to 665 s each on 16 vCPUs (AMD EPYC, Intel Xeon)."]}